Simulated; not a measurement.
{"formula": "Sr3Au4Sb2", "space_group": "C2/m", "property": "surface energy and work function", "of": {"face": "(0 0 1)", "termination": "Au, with Sr at 0.52 Å and Sb at 0.97 Å beneath it as cut"}, "method": {"name": "r²SCAN+rVV10 on a slab", "program": "dft", "known_error": "In our r²SCAN tests, work functions were 0.2 eV too low on average and up to 0.7 (37 faces of 16 crystals), and five elements' mean surface energies within 21% of measurement; compounds' are untested."}, "notes": ["The surface stress is rough: in our test on one face of a metal, it went from 0.8 to 1.9 N/m with the mesh and the thickness.", "The cut breaks 14.6 Sr–Au (3.42 Å), 7.3 Sr–Sb (3.46 Å) and 3.7 Au–Au (2.73 Å) bonds per nm², for the two new faces together.", "The slab is bare and stoichiometric. A learned potential (PET-OMat) chose its cut and starting positions, from which r²SCAN+rVV10 relaxed it. A reconstruction may have been missed, and no other thickness was tried.", "The values leave out spin–orbit coupling."], "structure": {"cell": {"a": 11.693, "b": 4.676, "c": 9.249, "beta": 108.3}, "sites": [["Sr", "2a", 0, 0, 0], ["Sr", "4i", 0.337, 0, 0.3307], ["Au", "4i", 0.0552, 0, 0.3901], ["Au", "4i", 0.2776, 0, 0.9434], ["Sb", "4i", 0.3884, 0, 0.7201]], "relaxed_in": "r²SCAN+rVV10", "starting_structure": "a calculated one from the Alexandria database", "slab": {"atoms": 18, "thickness_A": 17.6, "surface_cell": {"a": 4.68, "b": 6.3, "gamma": 111.8}}}, "values": {"surface_energy_J_per_m2": 0.78, "work_function_eV": 3.73, "tensile_surface_stress_averaged_over_directions_N_per_m": -0.5, "outer_atoms_move_out_from_slab_middle_A": {"Au": -0.27}}, "ground_state": {"method": "r²SCAN+rVV10", "program": "dft", "energy_above_hull_meV_per_atom": 33, "magnetic_order": "none"}, "run_times": {"this_property": ["The learned potential PET-OMat, first guess at the structure, which DFT may not use (9 atoms): 9 s on 4 vCPUs (AMD EPYC).", "The learned potential PET-OMat, screening and relaxations of candidate slabs, 4 runs (at most 112 atoms): from 40 s (1 face) to 6.1 min (17 faces) on 16 vCPUs, summing to 8.2 min.", "r²SCAN+rVV10 relaxation in a fixed cell, 3 runs (cell with vacuum): from 22 s (18 atoms, 64 k-points, 6 steps) to 5.7 min (45 atoms, 16 k-points, 12 steps) on 16 vCPUs, summing to 7.4 min.", "r²SCAN+rVV10 single point, 6 runs: from 29 s (9 atoms, 1,152 k-points) to 2.6 min (45 atoms, 30 k-points, cell with vacuum) on 16 vCPUs, summing to 9.5 min.", "r²SCAN+rVV10 single point with band energies (45 atoms, 30 k-points, bands at 14 k-points, cell with vacuum): 4.0 min on 16 vCPUs (Intel Xeon).", "Together these used 7.8 vCPU-hours.", "These runs were for 3 cuts of its faces together."]}}